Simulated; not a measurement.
{"formula": "MgCd2ZnTe4", "space_group": "I-4", "property": "surface energy and band edges", "of": {"face": "(0 0 1)", "terminations": ["half a plane of CdZn, with 2 Te at 1.55 Å beneath it as cut", "half a plane of CdZn, with 2 Te at 1.55 Å beneath it as cut"]}, "method": {"name": "r²SCAN+rVV10 on a slab, with HSE06 for the band edges that are marked so", "program": "dft", "known_error": "In our tests on ten faces, ionisation energies were on average 0.4 eV off in HSE06 and 0.8 in r²SCAN, and up to 1.1 and 1.7 too low (MgO), and seven faces' affinities 0.3 and 0.4 eV off on average, and up to 0.9 and 1.2; the surface energy is untested."}, "notes": ["Those differ slightly, which adds to the error of any difference between the runs, and can by itself fail a check.", "The band edges are the crystal's own, and leave out the face's states in the gap, which either side may hold.", "The cut leaves half of one plane on each side, and a face that ends in a whole plane can have very different values.", "The cut breaks 4.9 Cd–Te (2.83 Å) and 4.9 Zn–Te (2.64 Å) bonds per nm², for the two new faces together.", "The slab's two sides end in the same planes, but their atoms may lie differently, so its energy and stress are their means, and any pair of numbers has one for each.", "The slab is bare and stoichiometric. A learned potential (PET-OMat) chose its cut and starting positions, from which r²SCAN+rVV10 relaxed it, with its middle held. A reconstruction may have been missed.", "The remaining notes are on the crystal's structure and ground state.", "The gap in r²SCAN+rVV10 is typically 20 to 30% too narrow, by our tests.", "With spin–orbit coupling a gap in r²SCAN+rVV10 is usually too narrow, so it needn't be nearer the real one than the gap without."], "caution": "Some of these results are doubtful; see the notes after them.", "structure": {"cell": {"a": 6.387, "c": 12.766}, "sites": [["Mg", "2a", 0, 0, 0], ["Cd", "2b", 0, 0, 0.5], ["Cd", "2c", 0, 0.5, 0.25], ["Zn", "2d", 0, 0.5, 0.75], ["Te", "8g", 0.2345, 0.2593, 0.8711]], "relaxed_in": "r²SCAN+rVV10", "starting_structure": "a calculated one from the Open Quantum Materials Database", "slab": {"atoms": 48, "thickness_A": 19.1, "surface_cell": {"a": 9.03, "b": 9.03, "gamma": 90.0}}}, "values": {"mean_surface_energy_J_per_m2": 0.67, "ionisation_energy_eV": [5.89, 5.61], "electron_affinity_eV": [4.14, 3.86], "ionisation_energy_hse06_eV": [6.08, 5.83], "electron_affinity_hse06_eV": [3.94, 3.69], "filled_surface_states_above_valence_top_eV": 0.41, "empty_surface_states_below_conduction_bottom_eV": 0.15, "mean_tensile_surface_stress_averaged_over_directions_N_per_m": 0.1, "outer_atoms_move_out_from_slab_middle_A": [{"Cd": 1.78, "Zn": -1.6}, {"Cd": -1.54, "Zn": -1.54}]}, "ground_state": {"method": "r²SCAN+rVV10", "program": "dft", "energy_above_hull_meV_per_atom": 8, "magnetic_order": "none"}, "notes_on_the_results": {"notes": ["Relaxing forms new Te–Te bonds of 2.79 Å.", "It moves Cd atoms by up to 1.8 Å, so the values are of a face that has rearranged, and may no longer end as it was cut.", "The final run, on a finer mesh than the relaxation's, leaves forces of up to 0.09 eV/Å, so the moves are rough.", "The values leave out spin–orbit coupling, which takes the crystal's gap from 1.75 to 1.49 eV, and can move both band edges.", "Another cut of this face gives 0.55 J/m², as the mean of its two sides."]}, "run_times": {"this_property": ["The learned potential PET-OMat, first guess at the structure, which DFT may not use (8 atoms): 8 s on 4 vCPUs (AMD EPYC).", "The learned potential PET-OMat, screening and relaxations of candidate slabs, 3 runs (at most 128 atoms): from 44 s (1 face) to 3.8 min (14 faces) on 16 vCPUs (AMD EPYC), summing to 5.8 min.", "r²SCAN+rVV10 single point, 12 runs: from 19 s (24 atoms, 16 k-points, cell with vacuum) to 2.6 min (48 atoms, 36 k-points, cell with vacuum) on 16 vCPUs, summing to 12 min.", "r²SCAN+rVV10 single point, 7 runs: from 6 s (8 atoms, 4×4×4 k-mesh) to 34 s (16 atoms, 36 k-points) on 4 vCPUs, summing to 2.6 min.", "r²SCAN+rVV10 relaxation in a fixed cell, 5 runs (cell with vacuum): from 24 s (40 atoms, 3 k-points, 4 steps) to 87 s (64 atoms, 3 k-points, 5 steps) on 16 vCPUs (AMD EPYC), summing to 4.3 min.", "r²SCAN+rVV10 relaxation in a fixed cell (16 atoms, 9 k-points, cell with vacuum, 6 steps): 53 s on 4 vCPUs (AMD EPYC 9R14).", "r²SCAN+rVV10 single point with band energies, 3 runs (cell with vacuum): from 39 s (24 atoms, 16 k-points, bands at 20 k-points) to 3.0 min (64 atoms, 8 k-points, bands at 11 k-points) on 16 vCPUs (AMD EPYC), summing to 5.1 min.", "r²SCAN+rVV10 single point with band energies (8 atoms, 32 k-points, bands at 1 k-point): 7 s on 4 vCPUs (AMD EPYC).", "HSE06 single point with band energies (8 atoms, 32 k-points, bands at 1 k-point): 17 s on 16 vCPUs (AMD EPYC).", "HSE06 single point, 4 runs (cell with vacuum): from 3.8 min (16 atoms, 4 k-points) to 30 min (32 atoms, 4 k-points) on 16 vCPUs (AMD EPYC), summing to 57 min.", "r²SCAN+rVV10 relaxation in a fixed cell, 2 runs (4 k-points, cell with vacuum): 3.6 min (32 atoms, 5 steps) and 15 min (48 atoms, 9 steps) on 16 vCPUs (AMD EPYC).", "r²SCAN+rVV10 single point, 3 runs (cell with vacuum): from 79 s (32 atoms, 4 k-points) to 4.9 min (48 atoms, 9 k-points) on 16 vCPUs (AMD EPYC), summing to 8.0 min.", "r²SCAN+rVV10 single point with band energies (48 atoms, 9 k-points, bands at 14 k-points, cell with vacuum): 8.6 min on 16 vCPUs (AMD EPYC).", "Together these used 32 vCPU-hours.", "These runs were for 4 cuts of its faces together."]}}